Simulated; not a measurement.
{"formula": "BaCo(SeO3)2", "space_group": "C2/c", "property": "band gap and magnetic moments under pressure", "method": {"name": "r²SCAN+U (U = 2.3 eV on Co), from cells of slightly less and more volume with the shape and atoms relaxed, at 0 K", "program": "dft", "known_error": "In our tests of r²SCAN on nine mostly stiff crystals without moments, the gap's dE/d ln V was on average 1.0 eV from the measured one and its dE/dP 7 meV per GPa, though a soft crystal's error per GPa can be many times that, and those tests say nothing of a magnet's slopes."}, "notes": ["The remaining notes are on the crystal's structure and ground state.", "In our tests on oxides, the gap in r²SCAN with a U missed measured ones by 0.5 eV on average, and was about as often too wide as too narrow.", "r²SCAN+U can choose the wrong magnetic order, or give one to a crystal that really has none."], "caution": "The crystal's structure or ground state is in some doubt; see the notes after the results.", "structure": {"cell": {"a": 7.894, "b": 5.291, "c": 15.915, "beta": 95.13}, "sites": [["Ba", "4e", 0, 0.0238, 0.25], ["Co", "4a", 0, 0, 0], ["Se", "8f", 0.1492, 0.4994, 0.4074], ["O", "8f", 0.0386, 0.2232, 0.9034], ["O", "8f", 0.0094, 0.2831, 0.0844], ["O", "8f", 0.1843, 0.4678, 0.3057]], "relaxed_in": "r²SCAN+U (U = 2.3 eV on Co)", "starting_structure": "a calculated one from the Open Quantum Materials Database"}, "values": {"gap_slope_with_pressure_meV_per_GPa": 35.8, "gap_slope_with_log_volume_eV": -1.18, "least_direct_gap_slope_with_log_volume_eV": -1.18, "log_moment_slope_with_log_volume": -0.01, "hydrostatic_bulk_modulus_GPa": 33.0}, "ground_state": {"method": "r²SCAN+U", "program": "dft", "energy_above_hull_meV_per_atom": 44, "band_gap_eV": 3.29, "magnetic_order": "antiferromagnetic"}, "notes_on_the_results": {"notes": ["With 2% less and more volume (steps of 0.02 in ln V), and the shape and atoms relaxed, in the same magnetic order, the pressure changes by +0.71 and −0.61 GPa, which is a bulk modulus of 33.0 GPa. Each 1% of volume changes a by 0.68%, b by 0.11% and c by 0.13%, and the angles too.", "The r²SCAN+U gap changes by +21 meV when squeezed and by −26 meV when stretched, so dE/d ln V is −1.18 eV and dE/dP is 35.8 meV per GPa.", "The gap stays direct, so the least direct gap has nearly the same slope.", "The integral of the spin density's size, which is 0.30 μB per atom, changes by +0.03% when squeezed and by −0.01% when stretched, so d ln m/d ln V is −0.01.", "The remaining notes are on the crystal's structure and ground state.", "The crystal lies 44 meV per atom above another structure of this formula, one from the Materials Project in space group Pnma."]}, "run_times": {"this_property": ["r²SCAN+U relaxation in a fixed cell, 11 runs (40 atoms, 64 k-points, spin-polarised): from 82 s (4 steps) to 9.1 min (7 steps) on 16 vCPUs, summing to 38 min.", "r²SCAN+U single point with band energies, 3 runs (40 atoms, 64 k-points, spin-polarised): from 47 s (bands at 43 k-points) to 2.0 min (bands at 52 k-points) on 16 vCPUs, summing to 3.6 min.", "Together these used 11 vCPU-hours."]}}